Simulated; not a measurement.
{"formula": "Cs3AlF6", "space_group": "R-3", "property": "electric field gradients and quadrupole couplings", "method": {"name": "r²SCAN", "program": "dft", "known_error": "In our tests on 74 crystals, 83 quadrupole couplings of various elements lay typically 10% from the measured ones, and within 25% four times in five, though small ones can be far off."}, "notes": ["The gradients are for atoms at rest. Vzz is the tensor's principal value of largest size. A coupling is the size of eQVzz/h, for the isotope's tabulated quadrupole moment Q (Stone, IAEA, INDC(NDS)-0833, 2021). A site's number counts its element's sites in the structure's order.", "The remaining notes are on the crystal's structure and ground state.", "The gap of a halide in r²SCAN is typically 25 to 35% too narrow, by our tests."], "structure": {"cell": {"a": 6.594, "c": 15.84}, "sites": [["Cs", "3a", 0, 0, 0], ["Cs", "6c", 0, 0, 0.2517], ["Al", "3b", 0, 0, 0.5], ["F", "18f", 0.0758, 0.504, 0.233]], "relaxed_in": "r²SCAN", "starting_structure": "a calculated one from the Open Quantum Materials Database"}, "values": {"sites": {"Cs1": {"Vzz_1e21_V_per_m2": 1.83, "asymmetry": 0.0, "isotope": "133Cs", "quadrupole_coupling_size_MHz": 0.152, "highest_NQR_line_MHz": 0.033}, "Cs2": {"Vzz_1e21_V_per_m2": 0.28, "asymmetry": 0.0, "isotope": "133Cs", "quadrupole_coupling_size_MHz": 0.023, "highest_NQR_line_MHz": 0.005}, "Al": {"Vzz_1e21_V_per_m2": 0.008, "asymmetry": 0.0, "Vzz_axis": "along c", "isotope": "27Al", "quadrupole_coupling_size_MHz": 0.028, "highest_NQR_line_MHz": 0.008}, "F": {"Vzz_1e21_V_per_m2": 5.37, "asymmetry": 0.04}}}, "ground_state": {"method": "r²SCAN", "program": "dft", "energy_above_hull_meV_per_atom": 8, "magnetic_order": "none"}, "notes_on_the_results": {"notes": ["By Löwdin's projections, Al's p orbital along the axis of Vzz holds 0.38 electrons, and the two across it 0.38 each on average. These counts move charge from anions to cations, so they compare only between sites with like neighbours, and to about 0.03 electron. In our tests an imbalance of under 0.2 electron followed the gradient poorly.", "The remaining notes are on the crystal's structure and ground state.", "The crystal lies 8 meV per atom above another structure of this formula, one built by analogy with a form of K₃AlF₆, in space group I4/m."]}, "run_times": {"this_property": ["r²SCAN single point with electric field gradients (10 atoms, 6×6×6 k-mesh): 13 s on 4 vCPUs (Intel Xeon).", "r²SCAN single point (10 atoms, 6×6×6 k-mesh): 17 s on 4 vCPUs (Intel Xeon).", "Together these used 2.0 vCPU-minutes."]}}